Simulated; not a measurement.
{"material": "Si/Si₀.₆₂₅Ge₀.₃₇₅ on Si(110)", "family": "junctions of silicon, germanium and tin", "design": {"substrate": "Si", "face": "110", "first": "Si", "second": "Si0.625Ge0.375"}, "junction": "Si/Si₀.₆₂₅Ge₀.₃₇₅ on Si(110)", "substrate": "Si", "face": "110", "method": "VASP. Each layer is strained to the substrate's lattice and relaxed in r²SCAN+rVV10. Its band edges are HSE06's, plus the shift that spin–orbit coupling gives the valence edge in r²SCAN. A superlattice of the two, relaxed in r²SCAN, lines them up. An alloy's conduction edge is the centre of its lowest unfolded valley. Its valence edge comes from the centre of its cell's three top levels, split again by the standard three-band formula, with its parents' calculated splitting under this strain and the cell's own strength of spin–orbit coupling.", "check_against_measurements": {"summary": "Against 19 measured junctions on (001), the barrier for holes missed by 0.10 eV on average, which passed narrowly. Most were measured by only one laboratory each, 17 have pure silicon as one side, and only three differ in tin, by up to 10%. The four barriers for electrons all join silicon to alloys with at most 35% germanium, so those in germanium-rich or tin alloys are unchecked, as are junctions of germanium with its tin alloys, the (110) face and the gaps.", "properties": {"barrier for holes": {"bar": "met", "least_change_taken_as_resolved": "0.2 eV"}, "barrier for electrons": {"bar": "missed, with only four measured junctions against the six needed, though those were 0.05 eV off on average", "least_change_taken_as_resolved": "0.2 eV"}}}, "limits": "The atoms are at rest and the interfaces abrupt. Each layer is taken as coherent and uniform, whether or not it could be grown so. This method's gaps are mostly too small, by up to about 0.3 eV in cubic III–V compounds, 0.5 in cubic II–VI ones and 0.9 in ZnO, so it can close a narrow gap that is really open. Against the centre of the top levels in cells of 256 atoms, in r²SCAN without spin–orbit coupling, an alloy's valence edge was mostly within 0.04 eV, but up to 0.12 too low in alloys of very unlike anions, whose highest, partly localised level lay up to 0.18 above it. The small cell also mixes the valleys, so the conduction edge can lie 0.3 eV above the cell's lowest level, and is then uncertain by about 0.1.", "definition": "A barrier is the step in energy that a carrier meets in passing from the first layer into the second, as the mean of the superlattice's two interfaces. For electrons it is the second layer's conduction edge less the first's, and for holes the first layer's valence edge less the second's.", "barriers_eV": {"HSE06": {"electrons": 0.081, "holes": -0.388}, "HSE06 with spin–orbit coupling": {"electrons": 0.081, "holes": -0.408}}, "alignment_as_calculated": "of type II, with electrons in the first layer and holes in the second, whose edges lie 0.71 eV apart, though its smaller barrier is near enough to zero for the method's error to change the type", "first_layer": {"material": "Si", "cell": "four atoms", "unstrained_a_by_Vegards_law_A": 5.432, "mean_strain_in_plane_percent": 0.0, "strain_along_growth_axis_percent": -0.0, "mean_tensile_stress_in_plane_GPa": 0.0, "mean_bond_lengths_A": {"Si–Si": 2.352}, "band_gap_eV": {"HSE06": 1.138, "HSE06 with spin–orbit coupling": 1.123}, "HSE06_valleys_above_conduction_edge_eV": {"Δ": [-0.0, -0.0, 0.0], "X": [0.15, 0.15, 0.15], "L": [1.1, 1.1, 1.1, 1.1], "Γ": [2.18]}, "r2SCAN_splitting_of_top_two_valence_bands_eV": 0.0, "structure_before_relaxing": {"cell_A": [[3.841, 0.0, 0.0], [0.0, 5.432, 0.0], [0.0, 0.0, 3.841]], "symbols": ["Si", "Si", "Si", "Si"], "positions_A": [[0.0, 0.0, 0.96], [0.0, 1.358, 2.881], [1.92, 2.716, 2.881], [1.92, 4.074, 0.96]]}, "structure_after_relaxing": {"cell_A": [[3.841, 0.0, 0.0], [0.0, 5.432, 0.0], [0.0, 0.0, 3.841]], "symbols": ["Si", "Si", "Si", "Si"], "positions_A": [[0.0, 0.0, 0.96], [0.0, 1.358, 2.881], [1.92, 2.716, 2.881], [1.92, 4.074, 0.96]]}}, "second_layer": {"material": "Si0.625Ge0.375", "cell": "one special quasirandom structure of 32 atoms", "unstrained_a_by_Vegards_law_A": 5.514, "mean_strain_in_plane_percent": -1.49, "strain_along_growth_axis_percent": 0.53, "mean_tensile_stress_in_plane_GPa": -2.9, "mean_bond_lengths_A": {"Ge–Ge": 2.418, "Si–Ge": 2.376, "Si–Si": 2.342}, "band_gap_eV": {"HSE06": 0.831, "HSE06 with spin–orbit coupling": 0.795}, "HSE06_valleys_above_conduction_edge_eV": {"Δ": [0.16, 0.16, 0.0], "X": [0.28, 0.26, 0.04], "L": [0.94, 0.97, 0.71, 0.69], "Γ": [1.99]}, "splitting_of_top_two_valence_bands_from_its_parents_under_this_strain_eV": 0.079, "small_cells_own_highest_level_above_the_valence_edge_eV": -0.006, "structure_before_relaxing": {"cell_A": [[7.682, 0.0, 0.0], [0.0, 10.864, 0.0], [0.0, 0.0, 7.868]], "symbols": ["Si", "Si", "Si", "Si", "Ge", "Si", "Si", "Si", "Si", "Si", "Si", "Ge", "Ge", "Si", "Ge", "Ge", "Si", "Si", "Si", "Si", "Ge", "Ge", "Ge", "Si", "Si", "Si", "Ge", "Ge", "Ge", "Ge", "Si", "Si"], "positions_A": [[0.0, 0.0, 0.984], [0.0, 1.358, 2.951], [1.92, 2.716, 2.951], [1.92, 4.074, 0.984], [0.0, 0.0, 4.918], [0.0, 1.358, 6.885], [1.92, 2.716, 6.885], [1.92, 4.074, 4.918], [0.0, 5.432, 0.984], [0.0, 6.79, 2.951], [1.92, 8.148, 2.951], [1.92, 9.506, 0.984], [0.0, 5.432, 4.918], [0.0, 6.79, 6.885], [1.92, 8.148, 6.885], [1.92, 9.506, 4.918], [3.841, 0.0, 0.984], [3.841, 1.358, 2.951], [5.762, 2.716, 2.951], [5.762, 4.074, 0.984], [3.841, 0.0, 4.918], [3.841, 1.358, 6.885], [5.762, 2.716, 6.885], [5.762, 4.074, 4.918], [3.841, 5.432, 0.984], [3.841, 6.79, 2.951], [5.762, 8.148, 2.951], [5.762, 9.506, 0.984], [3.841, 5.432, 4.918], [3.841, 6.79, 6.885], [5.762, 8.148, 6.885], [5.762, 9.506, 4.918]]}, "structure_after_relaxing": {"cell_A": [[7.682, 0.0, 0.0], [0.0, 10.864, 0.0], [0.0, 0.0, 7.839]], "symbols": ["Si", "Si", "Si", "Si", "Ge", "Si", "Si", "Si", "Si", "Si", "Si", "Ge", "Ge", "Si", "Ge", "Ge", "Si", "Si", "Si", "Si", "Ge", "Ge", "Ge", "Si", "Si", "Si", "Ge", "Ge", "Ge", "Ge", "Si", "Si"], "positions_A": [[0.004, 0.058, 0.988], [-0.007, 1.384, 2.916], [1.915, 2.722, 2.929], [1.911, 4.073, 0.984], [-0.021, 0.039, 4.894], [0.024, 1.366, 6.885], [1.896, 2.749, 6.869], [1.91, 4.021, 4.896], [-0.002, 5.436, 0.987], [0.022, 6.768, 2.915], [1.916, 8.109, 2.923], [1.914, 9.526, 1.018], [0.003, 5.431, 4.892], [-0.028, 6.763, 6.884], [1.896, 8.136, 6.875], [1.913, 9.469, 4.863], [3.839, 0.032, 1.008], [3.848, 1.386, 2.915], [5.767, 2.728, 2.925], [5.768, 4.093, 1.016], [3.865, 0.01, 4.87], [3.815, 1.364, 6.885], [5.787, 2.756, 6.873], [5.769, 4.042, 4.865], [3.84, 5.409, 1.008], [3.818, 6.768, 2.914], [5.765, 8.131, 2.951], [5.77, 9.531, 0.961], [3.835, 5.402, 4.868], [3.872, 6.76, 6.884], [5.787, 8.157, 6.849], [5.771, 9.478, 4.916]]}}, "superlattice_before_relaxing": {"cell_A": [[7.682, 0.0, 0.0], [0.0, 10.864, 0.0], [0.0, 0.0, 31.042]], "symbols": ["Si", "Si", "Si", "Si", "Si", "Si", "Si", "Si", "Si", "Si", "Si", "Si", "Si", "Si", "Si", "Si", "Si", "Si", "Si", "Si", "Si", "Si", "Si", "Si", "Si", "Si", "Si", "Si", "Si", "Si", "Si", "Si", "Si", "Si", "Si", "Si", "Si", "Si", "Si", "Si", "Si", "Si", "Si", "Si", "Si", "Si", "Si", "Si", "Si", "Si", "Si", "Si", "Si", "Si", "Si", "Si", "Si", "Si", "Si", "Si", "Si", "Si", "Si", "Si", "Si", "Si", "Si", "Si", "Ge", "Si", "Si", "Si", "Si", "Si", "Si", "Ge", "Ge", "Si", "Ge", "Ge", "Si", "Si", "Si", "Si", "Ge", "Ge", "Ge", "Si", "Si", "Si", "Ge", "Ge", "Ge", "Ge", "Si", "Si", "Si", "Si", "Si", "Si", "Ge", "Si", "Si", "Si", "Si", "Si", "Si", "Ge", "Ge", "Si", "Ge", "Ge", "Si", "Si", "Si", "Si", "Ge", "Ge", "Ge", "Si", "Si", "Si", "Ge", "Ge", "Ge", "Ge", "Si", "Si"], "positions_A": [[0.0, 0.0, 0.96], [0.0, 1.358, 2.881], [1.92, 2.716, 2.881], [1.92, 4.074, 0.96], [0.0, 0.0, 4.801], [0.0, 1.358, 6.722], [1.92, 2.716, 6.722], [1.92, 4.074, 4.801], [0.0, 0.0, 8.642], [0.0, 1.358, 10.563], [1.92, 2.716, 10.563], [1.92, 4.074, 8.642], [0.0, 0.0, 12.483], [0.0, 1.358, 14.404], [1.92, 2.716, 14.404], [1.92, 4.074, 12.483], [0.0, 5.432, 0.96], [0.0, 6.79, 2.881], [1.92, 8.148, 2.881], [1.92, 9.506, 0.96], [0.0, 5.432, 4.801], [0.0, 6.79, 6.722], [1.92, 8.148, 6.722], [1.92, 9.506, 4.801], [0.0, 5.432, 8.642], [0.0, 6.79, 10.563], [1.92, 8.148, 10.563], [1.92, 9.506, 8.642], [0.0, 5.432, 12.483], [0.0, 6.79, 14.404], [1.92, 8.148, 14.404], [1.92, 9.506, 12.483], [3.841, 0.0, 0.96], [3.841, 1.358, 2.881], [5.762, 2.716, 2.881], [5.762, 4.074, 0.96], [3.841, 0.0, 4.801], [3.841, 1.358, 6.722], [5.762, 2.716, 6.722], [5.762, 4.074, 4.801], [3.841, 0.0, 8.642], [3.841, 1.358, 10.563], [5.762, 2.716, 10.563], [5.762, 4.074, 8.642], [3.841, 0.0, 12.483], [3.841, 1.358, 14.404], [5.762, 2.716, 14.404], [5.762, 4.074, 12.483], [3.841, 5.432, 0.96], [3.841, 6.79, 2.881], [5.762, 8.148, 2.881], [5.762, 9.506, 0.96], [3.841, 5.432, 4.801], [3.841, 6.79, 6.722], [5.762, 8.148, 6.722], [5.762, 9.506, 4.801], [3.841, 5.432, 8.642], [3.841, 6.79, 10.563], [5.762, 8.148, 10.563], [5.762, 9.506, 8.642], [3.841, 5.432, 12.483], [3.841, 6.79, 14.404], [5.762, 8.148, 14.404], [5.762, 9.506, 12.483], [0.004, 0.058, 16.352], [7.675, 1.384, 18.28], [1.915, 2.722, 18.293], [1.911, 4.073, 16.348], [7.661, 0.039, 20.258], [0.024, 1.366, 22.249], [1.896, 2.749, 22.233], [1.91, 4.021, 20.26], [7.68, 5.436, 16.351], [0.022, 6.768, 18.279], [1.916, 8.109, 18.287], [1.914, 9.526, 16.382], [0.003, 5.431, 20.256], [7.654, 6.763, 22.248], [1.896, 8.136, 22.239], [1.913, 9.469, 20.227], [3.839, 0.032, 16.372], [3.848, 1.386, 18.279], [5.767, 2.728, 18.289], [5.768, 4.093, 16.38], [3.865, 0.01, 20.234], [3.815, 1.364, 22.249], [5.787, 2.756, 22.237], [5.769, 4.042, 20.229], [3.84, 5.409, 16.372], [3.818, 6.768, 18.278], [5.765, 8.131, 18.315], [5.77, 9.531, 16.325], [3.835, 5.402, 20.232], [3.872, 6.76, 22.248], [5.787, 8.157, 22.213], [5.771, 9.478, 20.28], [0.004, 0.058, 24.191], [7.675, 1.384, 26.119], [1.915, 2.722, 26.132], [1.911, 4.073, 24.187], [7.661, 0.039, 28.097], [0.024, 1.366, 30.088], [1.896, 2.749, 30.072], [1.91, 4.021, 28.099], [7.68, 5.436, 24.19], [0.022, 6.768, 26.118], [1.916, 8.109, 26.126], [1.914, 9.526, 24.221], [0.003, 5.431, 28.095], [7.654, 6.763, 30.087], [1.896, 8.136, 30.078], [1.913, 9.469, 28.066], [3.839, 0.032, 24.211], [3.848, 1.386, 26.118], [5.767, 2.728, 26.128], [5.768, 4.093, 24.219], [3.865, 0.01, 28.073], [3.815, 1.364, 30.088], [5.787, 2.756, 30.076], [5.769, 4.042, 28.068], [3.84, 5.409, 24.211], [3.818, 6.768, 26.117], [5.765, 8.131, 26.154], [5.77, 9.531, 24.164], [3.835, 5.402, 28.071], [3.872, 6.76, 30.087], [5.787, 8.157, 30.052], [5.771, 9.478, 28.119]]}, "superlattice_after_relaxing": {"cell_A": [[7.682, 0.0, 0.0], [0.0, 10.864, 0.0], [0.0, 0.0, 31.042]], "symbols": ["Si", "Si", "Si", "Si", "Si", "Si", "Si", "Si", "Si", "Si", "Si", "Si", "Si", "Si", "Si", "Si", "Si", "Si", "Si", "Si", "Si", "Si", "Si", "Si", "Si", "Si", "Si", "Si", "Si", "Si", "Si", "Si", "Si", "Si", "Si", "Si", "Si", "Si", "Si", "Si", "Si", "Si", "Si", "Si", "Si", "Si", "Si", "Si", "Si", "Si", "Si", "Si", "Si", "Si", "Si", "Si", "Si", "Si", "Si", "Si", "Si", "Si", "Si", "Si", "Si", "Si", "Si", "Si", "Ge", "Si", "Si", "Si", "Si", "Si", "Si", "Ge", "Ge", "Si", "Ge", "Ge", "Si", "Si", "Si", "Si", "Ge", "Ge", "Ge", "Si", "Si", "Si", "Ge", "Ge", "Ge", "Ge", "Si", "Si", "Si", "Si", "Si", "Si", "Ge", "Si", "Si", "Si", "Si", "Si", "Si", "Ge", "Ge", "Si", "Ge", "Ge", "Si", "Si", "Si", "Si", "Ge", "Ge", "Ge", "Si", "Si", "Si", "Ge", "Ge", "Ge", "Ge", "Si", "Si"], "positions_A": [[0.0, 0.01, 0.971], [-0.0, 1.361, 2.894], [1.919, 2.717, 2.878], [1.911, 4.077, 0.954], [0.0, -0.0, 4.811], [-0.0, 1.361, 6.73], [1.92, 2.719, 6.727], [1.922, 4.075, 4.803], [0.0, 0.002, 8.65], [-0.0, 1.357, 10.573], [1.92, 2.715, 10.573], [1.92, 4.075, 8.651], [-0.001, 0.002, 12.497], [0.002, 1.376, 14.409], [1.92, 2.73, 14.416], [1.92, 4.08, 12.49], [-0.004, 5.442, 0.975], [0.002, 6.795, 2.896], [1.919, 8.148, 2.907], [1.913, 9.52, 1.006], [0.0, 5.431, 4.81], [-0.0, 6.79, 6.73], [1.92, 8.148, 6.734], [1.922, 9.509, 4.82], [-0.0, 5.433, 8.652], [-0.001, 6.795, 10.569], [1.92, 8.152, 10.566], [1.92, 9.509, 8.649], [-0.001, 5.433, 12.487], [0.001, 6.782, 14.411], [1.921, 8.134, 14.384], [1.92, 9.508, 12.483], [3.843, -0.021, 0.996], [3.842, 1.36, 2.895], [5.764, 2.712, 2.9], [5.769, 4.087, 0.999], [3.841, 0.003, 4.815], [3.841, 1.361, 6.734], [5.761, 2.719, 6.734], [5.761, 4.076, 4.815], [3.841, 0.002, 8.651], [3.841, 1.357, 10.573], [5.761, 2.715, 10.574], [5.762, 4.075, 8.655], [3.841, 0.001, 12.495], [3.838, 1.376, 14.406], [5.761, 2.727, 14.415], [5.761, 4.077, 12.49], [3.843, 5.411, 0.999], [3.839, 6.793, 2.896], [5.764, 8.147, 2.885], [5.771, 9.505, 0.963], [3.841, 5.434, 4.814], [3.841, 6.791, 6.734], [5.761, 8.149, 6.725], [5.76, 9.508, 4.805], [3.841, 5.433, 8.653], [3.841, 6.795, 10.569], [5.761, 8.153, 10.562], [5.762, 9.509, 8.643], [3.842, 5.432, 12.485], [3.839, 6.782, 14.407], [5.761, 8.132, 14.389], [5.761, 9.506, 12.484], [0.004, 0.049, 16.341], [7.676, 1.383, 18.266], [1.917, 2.722, 18.296], [1.921, 4.069, 16.354], [7.66, 0.04, 20.247], [0.025, 1.365, 22.24], [1.895, 2.748, 22.228], [1.909, 4.02, 20.257], [7.684, 5.425, 16.336], [0.02, 6.761, 18.262], [1.917, 8.107, 18.261], [1.921, 9.511, 16.334], [0.003, 5.432, 20.246], [7.654, 6.762, 22.239], [1.896, 8.135, 22.227], [1.912, 9.467, 20.207], [3.836, 0.054, 16.338], [3.847, 1.386, 18.265], [5.765, 2.732, 18.27], [5.76, 4.08, 16.341], [3.865, 0.009, 20.219], [3.814, 1.362, 22.237], [5.787, 2.755, 22.225], [5.77, 4.04, 20.215], [3.838, 5.429, 16.333], [3.82, 6.763, 18.261], [5.764, 8.131, 18.31], [5.76, 9.533, 16.322], [3.835, 5.398, 20.218], [3.872, 6.758, 22.236], [5.787, 8.155, 22.21], [5.772, 9.477, 20.276], [0.003, 0.057, 24.183], [7.676, 1.387, 26.108], [1.916, 2.724, 26.122], [1.912, 4.072, 24.179], [7.662, 0.038, 28.083], [0.023, 1.35, 30.082], [1.896, 2.735, 30.061], [1.911, 4.014, 28.092], [7.681, 5.434, 24.181], [0.022, 6.761, 26.11], [1.916, 8.104, 26.125], [1.914, 9.524, 24.216], [0.005, 5.43, 28.091], [7.653, 6.77, 30.08], [1.896, 8.149, 30.1], [1.914, 9.465, 28.068], [3.84, 0.032, 24.203], [3.848, 1.388, 26.108], [5.767, 2.731, 26.118], [5.768, 4.092, 24.207], [3.865, 0.01, 28.061], [3.817, 1.347, 30.087], [5.788, 2.745, 30.066], [5.769, 4.039, 28.062], [3.84, 5.407, 24.2], [3.818, 6.761, 26.11], [5.766, 8.126, 26.155], [5.77, 9.528, 24.164], [3.834, 5.4, 28.07], [3.874, 6.767, 30.083], [5.787, 8.172, 30.067], [5.771, 9.478, 28.119]]}, "run_times": ["r²SCAN+rVV10 relaxation of a strained layer in VASP, 2 runs (4 to 32 atoms): 40 to 958 s each on 16 vCPUs (AMD EPYC, Intel Xeon).", "r²SCAN and HSE06 levels of a strained layer in VASP, 2 runs (4 to 32 atoms): 31 to 990 s each on 16 vCPUs (AMD EPYC, Intel Xeon).", "r²SCAN levels of a strained layer, without and with spin–orbit coupling, in VASP, 2 runs (4 to 32 atoms): 21 to 470 s each on 16 vCPUs (Intel Xeon).", "r²SCAN relaxation of the superlattice in VASP (128 atoms): 464 s on 60 vCPUs (Intel Xeon)."]}